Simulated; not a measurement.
{"formula": "LaSc2Au3", "space_group": "P4/mmm", "property": "magnetic moments under pressure", "method": {"name": "r²SCAN, from cells of slightly less and more volume with the shape and atoms relaxed, at 0 K", "program": "dft", "known_error": "In our tests of r²SCAN on three strongly magnetic metals, the net moment's fall with pressure was within 12% of the measured one in two of them, but three times too small in YFe₂, and in 29 crystals whose d ln m/d ln V was 1 or more, another meta-GGA found no magnetic order in half, and typically differed by a factor of two in the rest."}, "notes": ["The values leave out spin–orbit coupling."], "caution": "Some of these results are doubtful; see the notes after them.", "structure": {"cell": {"a": 3.477, "c": 10.656}, "sites": [["La", "1a", 0, 0, 0], ["Sc", "2g", 0, 0, 0.3455], ["Au", "1d", 0.5, 0.5, 0.5], ["Au", "2h", 0.5, 0.5, 0.2081]], "relaxed_in": "r²SCAN", "starting_structure": "a calculated one from the Alexandria database"}, "values": {"log_moment_slope_with_log_volume": null, "hydrostatic_bulk_modulus_GPa": 97.1}, "ground_state": {"method": "r²SCAN", "program": "dft", "energy_above_hull_meV_per_atom": 29, "magnetic_order": "ferromagnetic", "kind_of_order_is_decided_in_this_method": false}, "notes_on_the_results": {"notes": ["With 2% less and more volume (steps of 0.02 in ln V), and the shape and atoms relaxed, in the same magnetic order, the pressure changes by +2.03 and −1.86 GPa, which is a bulk modulus of 97.1 GPa. Each 1% of volume changes a by 0.37% and c by 0.25%.", "The integral of the spin density's size, which is 0.06 μB per atom, changes by −13.71% when squeezed and by +4.92% when stretched. Those make no single slope, as where the spin state changes. The squeezed side alone gives a d ln m/d ln V of 6.86 and the stretched side 2.46, and neither counts as a result.", "The remaining notes are on the crystal's structure and ground state.", "The magnetic order is undecided, since the lowest states are too close to rank with confidence. DFT often gives a metal weak moments that the real one lacks, so this one's may not be real."]}, "run_times": {"this_property": ["r²SCAN relaxation in a fixed cell, 5 runs (6 atoms, 726 k-points, spin-polarised): from 15 s (1 step) to 39 s (4 steps) on 16 vCPUs (AMD EPYC), summing to 2.3 min."]}}